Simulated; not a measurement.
{"formula": "Y2RuGa2", "space_group": "C2/m", "property": "relaxed structure and formation energy", "method": {"name": "r²SCAN", "program": "dft", "known_error": "On alloys and other crystals with few anions or none in our tests, it missed measured formation enthalpies by 0.05 eV per atom and volumes by 1.5% on average. Its competing phases and elements may have used any of our builds. Put on one zero, their energies agreed within 0.13 meV per atom in nine of ten, but about one magnetic run in fifty ended in another state."}, "notes": ["A learned potential took the relaxation's first steps, and DFT finished it. No distortion of lower symmetry was looked for, except any that an order of spins or orbitals brings, so the crystal may be unstable against one.", "The hull is built from a list of measured and predicted phases of these elements, in the same method. Most of those were relaxed by a learned potential and then loosely by DFT, which in a few left the potential's cell as it was.", "In our tests the cohesive energies of 22 transition metals missed by 0.4 eV per atom on average, and a compound carries its elements' errors in proportion.", "The states at the Fermi level are averaged over about 0.1 eV.", "A label such as Y1 counts that element's sites, in the structure's order.", "The formation energy is relative to hcp Y (ferromagnetic in r²SCAN, unlike the real metal; the moments lower that metal by about 40 meV per Y atom), hcp Ru and α-Ga.", "Our list of phases has no other structure of this formula, so none was compared."], "values": {"formation_energy_eV_per_atom": -0.657, "energy_above_hull_meV_per_atom": 12, "cohesive_energy_eV_per_atom": 4.7, "band_gap_eV": 0.0, "states_at_fermi_level_per_eV_per_atom": 0.66, "unenhanced_sommerfeld_coefficient_mJ_per_K2_per_mol_of_atoms": 1.55, "density_g_per_cm3": 6.6, "volume_Å3_per_atom": 21.06, "magnetic_order": "none", "dimensions_of_bonding": 3, "is_polar": false, "nearest_neighbours_Å": {"Ru–Ga": 2.48, "Ga–Ga": 2.59, "Y–Ga": 2.98, "Y–Ru": 3.01}, "neighbours": {"Y1": "4 Ru (2 at 3.01, 1 at 3.11 and 1 at 3.18 Å), 7 Ga at 3.06 to 3.22 Å and 4 Y (1 at 3.61, 1 at 3.65 and 2 at 3.71 Å)", "Y2": "6 Ga at 2.98 to 3.15 Å, 2 Ru at 3.36 Å and 6 Y at 3.54 to 3.82 Å", "Ru": "4 Ga (2 at 2.48, 1 at 2.53 and 1 at 2.60 Å), 6 Y at 3.01 to 3.36 Å and 2 Ru at 3.35 Å", "Ga1": "3 Ru (2 at 2.48 and 1 at 2.53 Å), 1 Ga at 2.75 Å and 6 Y at 2.98 to 3.22 Å", "Ga2": "1 Ga at 2.59 Å, 1 Ru at 2.60 Å (Ga–Ga–Ru 122°) and 7 Y at 3.03 to 3.15 Å"}, "lowest_mixture_of_other_formulas": [{"formula": "YRuGa", "space_group": "Pnma", "share_of_atoms": 0.6, "formation_energy_eV_per_atom": -0.606, "structure_is_from": "OQMD"}, {"formula": "YGa", "space_group": "Cmcm", "share_of_atoms": 0.4, "formation_energy_eV_per_atom": -0.764, "structure_is_from": "the Materials Project"}], "energy_above_that_mixture_meV_per_atom": 12}, "structure": {"cell": {"a": 10.412, "b": 4.348, "c": 10.53, "beta": 117.96}, "sites": [["Y", "4i", 0.0069, 0, 0.33], ["Y", "4i", 0.1905, 0, 0.1125], ["Ru", "4i", 0.2782, 0, 0.6316], ["Ga", "4i", 0.3507, 0, 0.4331], ["Ga", "4i", 0.4912, 0, 0.1184]], "relaxed_in": "r²SCAN", "before_relaxation": {"source": "a calculated one from the Alexandria database", "space_group": "C2/m", "cell": {"a": 10.91, "b": 4.191, "c": 10.549, "beta": 117.3}, "sites": [["Y", "4i", 0.0073, 0, 0.3293], ["Y", "4i", 0.1916, 0, 0.1182], ["Ru", "4i", 0.2823, 0, 0.6423], ["Ga", "4i", 0.3547, 0, 0.4396], ["Ga", "4i", 0.4846, 0, 0.1155]]}}, "notes_on_the_results": {"notes": ["The relaxed crystal is itself among the listed phases, one from Alexandria.", "No lower state came from starting with parallel or opposed spins."]}, "run_times": {"relaxation_and_ground_state": ["The learned potential PET-MAD, first guess at the structure, which DFT may not use (10 atoms): 12 s on 4 vCPUs (AMD EPYC).", "r²SCAN single point, 4 runs (10 atoms): from 13 s (192 k-points, light settings) to 21 s (60 k-points, spin-polarised) on 4 vCPUs (AMD EPYC), summing to 61 s.", "r²SCAN single point, 9 runs: from 12 s (10 atoms, 192 k-points, spin-polarised, light settings) to 35 s (20 atoms, 96 k-points, spin-polarised, light settings) on 16 vCPUs (AMD EPYC), summing to 3.2 min.", "r²SCAN relaxation (10 atoms, 240 k-points, 8 steps): 19 s on 16 vCPUs (AMD EPYC).", "r²SCAN single point with band energies (10 atoms, 240 k-points, bands at 283 k-points): 15 s on 16 vCPUs (AMD EPYC).", "Together these used 65 vCPU-minutes."]}}